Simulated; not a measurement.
{"formula": "Ba(NH3)(BH4)2", "space_group": "Pnma", "property": "relaxed structure and formation energy", "method": {"name": "r²SCAN", "program": "dft", "known_error": "On compounds other than oxides and halides in our tests, it missed measured formation enthalpies by 0.06 eV per atom and volumes by 1.6% on average. Its competing phases and elements may have used one too. Put on one zero, their energies agreed within 0.13 meV per atom in nine of ten, but about one magnetic run in fifty ended in another state."}, "notes": ["The hull is built from a list of measured and predicted phases of these elements, in the same method. Most of those were relaxed by a learned potential and then loosely by DFT, which in a few left the potential's cell as it was.", "The formation energy leaves out zero-point energy, which matters with so much hydrogen, and in our tests those of compounds rich in N–H bonds lay 0.06 to 0.19 eV per atom below their measured enthalpies.", "A label such as B1 counts that element's sites, in the structure's order.", "The formation energy is relative to bcc Ba, α-rhombohedral B, N₂ molecules and H₂ molecules.", "The gap in r²SCAN is typically 20 to 30% too narrow, by our tests."], "caution": "Some of these results are doubtful; see the notes after them.", "structure": {"cell": {"a": 12.733, "b": 5.007, "c": 9.178}, "sites": [["Ba", "4c", 0.1598, 0.25, 0.073], ["B", "4c", 0.228, 0.25, 0.3921], ["B", "4c", 0.4737, 0.25, 0.6603], ["N", "4c", 0.3813, 0.25, 0.0568], ["H", "4c", 0.1334, 0.25, 0.3718], ["H", "4c", 0.244, 0.25, 0.5233], ["H", "4c", 0.3921, 0.25, 0.7296], ["H", "4c", 0.4032, 0.25, 0.9504], ["H", "4c", 0.4503, 0.25, 0.5306], ["H", "8d", 0.0248, 0.0498, 0.8136], ["H", "8d", 0.0852, 0.5877, 0.6039], ["H", "8d", 0.2328, 0.5518, 0.835]], "relaxed_in": "r²SCAN", "before_relaxation": {"source": "a measured one from the Crystallography Open Database", "space_group": "P2_12_12_1", "cell": {"a": 5.086, "b": 9.376, "c": 12.963}, "sites": [["Ba", "4a", 0.2483, 0.1804, 0.336], ["B", "4a", 0.2172, 0.1324, 0.7653], ["B", "4a", 0.2302, 0.5861, 0.0231], ["N", "4a", 0.1886, 0.8115, 0.6198], ["H", "4a", 0.0142, 0.6075, 0.7528], ["H", "4a", 0.0154, 0.8278, 0.585], ["H", "4a", 0.0443, 0.4581, 0.5299], ["H", "4a", 0.0933, 0.5281, 0.0883], ["H", "4a", 0.1439, 0.5596, 0.9373], ["H", "4a", 0.1482, 0.9676, 0.2358], ["H", "4a", 0.1962, 0.1031, 0.1095], ["H", "4a", 0.2162, 0.7591, 0.22], ["H", "4a", 0.2244, 0.2746, 0.0893], ["H", "4a", 0.2282, 0.715, 0.0371], ["H", "4a", 0.2474, 0.1486, 0.858]]}}, "values": {"formation_energy_eV_per_atom": -0.447, "energy_above_hull_meV_per_atom": 0, "cohesive_energy_eV_per_atom": 3.44, "band_gap_eV": 6.34, "gap_is_direct": false, "least_direct_gap_eV": 6.38, "density_g_per_cm3": 2.09, "volume_Å3_per_atom": 9.75, "magnetic_order": "none", "dimensions_of_bonding": 3, "is_polar": false, "nearest_neighbours_Å": {"N–H": 1.01, "B–H": 1.22, "Ba–H": 2.76}, "neighbours": {"Ba": "16 H at 2.76 to 3.10 Å and 1 N at 2.82 Å", "B1 and B2": "4 H at 1.22 to 1.23 Å", "N": "3 H (2 at 1.01 and 1 at 1.02 Å) and 1 Ba at 2.82 Å", "H1": "1 B at 1.22 Å and 1 Ba at 2.76 Å", "H2, H3, H6 and H8": "1 B at 1.22 to 1.23 Å and 2 Ba at 2.81 to 3.10 Å", "H4 and H7": "1 N at 1.01 to 1.02 Å", "H5": "1 B at 1.23 Å and 3 Ba (1 at 2.83 and 2 at 2.90 Å)"}, "shortest_distances_of_other_pairs_Å": {"Ba–B": 3.05}, "lowest_mixture_of_other_formulas": [{"formula": "Ba(NH3)2(BH4)2", "space_group": "Pnc2", "share_of_atoms": 0.633, "formation_energy_eV_per_atom": -0.425}, {"formula": "Ba(BH4)2", "space_group": "Pbcn", "share_of_atoms": 0.367, "formation_energy_eV_per_atom": -0.462, "structure_is_from": "the Materials Project"}], "energy_above_that_mixture_meV_per_atom": -9}, "measured": ["The calculation began from the structure of COD 1559474 (Grinderslev et al., Inorganics, 2020, doi:10.3390/inorganics8100057)."], "notes_on_the_results": {"notes": ["DFT reaches this structure both by itself and after a learned potential has taken the relaxation's first steps. No distortion of lower symmetry was looked for, except any that an order of spins or orbitals brings, so the crystal may be unstable against one.", "Its volume ends 5% smaller than in the measured structure from which it began, which is beyond the usual error.", "The crystal's relaxation began in space group P2_12_12_1 with 60 atoms in the primitive cell, and ended within 0.03 Å of the higher symmetry of space group Pnma.", "No other structure of this formula was found to lie lower.", "No moments survive from a start with parallel spins.", "The band gap is indirect, from a point near k = (0.3, 0.26, 0) to a point near k = (0.22, 0, 0). The least direct gap lies at a point near k = (0, 0.25, 0). Here k is in the reciprocal axes of the conventional cell."]}, "run_times": {"relaxation_and_ground_state": ["The learned potential PET-MAD, first guess at the structure, which DFT may not use (60 atoms): 31 s on 4 vCPUs (AMD EPYC).", "r²SCAN single point, 2 runs (60 atoms, 16 k-points, spin-polarised): 18 to 19 s each on 16 vCPUs (AMD EPYC).", "r²SCAN relaxation, 3 runs (60 atoms): from 20 s (16 k-points, 8 steps) to 22 s (72 k-points, 2 steps) on 16 vCPUs (AMD EPYC), summing to 62 s.", "r²SCAN single point with band energies, 2 runs (60 atoms, 16 k-points): 27 s (bands at 25 k-points) and 35 s (bands at 44 k-points) on 16 vCPUs (AMD EPYC).", "Together these used 45 vCPU-minutes."]}}